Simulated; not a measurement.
{"formula": "K3Sc3MoO8", "space_group": "C2/m", "property": "refractive index and optical absorption", "method": {"name": "r²SCAN+U by independent particles, moved to HSE06's gap, without excitons, local fields, phonons or spin–orbit coupling", "program": "dft", "known_error": "We have no test on magnets, and in our tests on 54 other crystals with direct gaps over 1.2 eV, it missed the refractive index measured below the gap by 3% on average."}, "notes": ["In a magnet one shift for all transitions is crude, and those within an ion's own shell, which colour many such crystals, are missing.", "The onsets share the error of HSE06's gap. In our one test on a magnet of a 4d or 5d metal HSE06's gap was about 2 eV wider than the measured one, and in 44 magnetic insulators of 3d metals it missed by 0.7 eV on average.", "The remaining notes are on the crystal's structure and ground state.", "The gap in r²SCAN+U may be too narrow, but a U on Mo or W can also open a gap in a crystal that is really a metal.", "r²SCAN+U can choose the wrong magnetic order, or give one to a crystal that really has none.", "With a U, an order of the d orbitals can distort a crystal far more than it really does."], "caution": "Some of these results are doubtful; see the notes after them.", "structure": {"cell": {"a": 11.072, "b": 6.321, "c": 7.188, "beta": 120.84}, "sites": [["K", "2a", 0, 0, 0], ["K", "4e", 0.25, 0.25, 0], ["Sc", "2d", 0, 0.5, 0.5], ["Sc", "4f", 0.25, 0.25, 0.5], ["Mo", "2c", 0, 0, 0.5], ["O", "4i", 0.2232, 0, 0.6717], ["O", "4i", 0.277, 0, 0.3268], ["O", "8j", 0.0235, 0.2392, 0.3303]], "relaxed_in": "r²SCAN+U (U = 2.7 eV on Mo)", "starting_structure": "a calculated one from the Alexandria database"}, "values": {"refractive_index_at_long_wavelengths": 1.94, "electronic_permittivity": 3.77, "refractive_index_at_589_nm": 2.0, "refractive_index_at_589_nm_by_polarisation": {"nearly perpendicular to the ab plane": 1.88, "at 8° from a": 2.03, "along b": 2.07}, "birefringence_at_long_wavelengths": 0.157, "birefringence_at_589_nm": 0.182, "abbe_number": null, "onset_of_direct_absorption_at_1_per_μm_eV": 3.46, "onset_above_band_gap_eV": 1.68, "onset_of_direct_absorption_at_10_per_μm_eV": 4.2, "direct_absorption_at_589_nm_per_μm": 0.085, "efficiency_of_an_ideal_solar_cell_0.5_μm_thick_by_direct_absorption_percent": 1.8}, "ground_state": {"method": "r²SCAN+U", "program": "dft", "energy_above_hull_meV_per_atom": 29, "magnetic_order": "antiferromagnetic"}, "notes_on_the_results": {"notes": ["Every transition is moved up by 0.22 eV, which makes the least direct gap 1.80 eV, as in HSE06. That is also its band gap, to within 0.02 eV.", "The transition across r²SCAN+U's least direct gap is forbidden or nearly so: its Kane energy 2|p|²/m is under 0.01 eV. No transition at that point up to 3.0 eV higher has a mean Kane energy of 1 eV.", "Direct absorption that is under 1 per μm, but can still matter in a thick piece, begins at the least direct gap of 1.80 eV.", "Some polarisation reaches 1 per μm at 3.10 eV, but from 3.15 to 3.44 eV none does, and only at 3.52 eV do they all. The first polarisation lies along a and the last nearly perpendicular to the ab plane, 81° apart. In between, the strongest absorption falls back to 0.09 per μm, at 3.22 eV.", "Up to 9 eV, the mean ε₂, smoothed by 0.1 eV, has a peak of 1.0 at 4.3 eV.", "Light of 589 nm lies above the direct gap, so the index there is the real part of a complex one, which we haven't tested and which can change fast with the wavelength. The mean index rises by 0.0430 from 656 to 486 nm, for an Abbe number of 23.2, which doesn't count, since the crystal absorbs at or near those wavelengths.", "Sunlight (AM1.5G) offers 20.1 mA/cm² above the band gap of 1.78 eV, of which a film 500 nm thick on a mirror, with no reflection at its front, absorbs 1.4. With only the radiative loss of a perfect absorber with that gap, a film's efficiency would be 1.8%.", "A weaker band lies below the main absorption, and the onset at 1 per μm may be either's.", "HSE06 can hold up moments and open a false gap in a compound of a 4d or 5d metal that is really a metal, as many ruthenates and molybdates are.", "The remaining notes are on the crystal's structure and ground state.", "The crystal's structure is within 0.1 Å of space group R-3m.", "The crystal's relaxation began in space group R-3m with 15 atoms in the primitive cell, and didn't keep that symmetry.", "The lowest calculated mixture of competing phases rests on the fitted energy of Mo, with which that metal's compounds are usually off by 0.1 eV for each of its atoms, and seldom by over 0.3. Alloys and other metal-rich compounds of Mo are left out in r²SCAN+U, and one of them might lower the mixture."]}, "run_times": {"this_property": ["HSE06 single point with band energies, 2 runs (30 atoms, 18 k-points, bands at 7 k-points, spin-polarised): 1.9 to 2.7 min each on 16 vCPUs (Intel Xeon).", "PBEsol+U single point, 2 runs (30 atoms, 8 k-points, spin-polarised): 19 to 29 s each on 4 vCPUs (Intel Xeon).", "PBEsol+U search for the lowest filling of the orbitals (30 atoms, 8 k-points, spin-polarised, light settings): 3.1 min on 4 vCPUs (Intel Xeon).", "r²SCAN+U single point with independent-particle optics (30 atoms, 90 k-points, 254 bands, k·p interpolation between the k-points, spin-polarised): 2.2 min on 16 vCPUs (Intel Xeon).", "r²SCAN+U single point with independent-particle optics (30 atoms, 90 k-points, 1 k-point for the optics, 83 empty bands, spin-polarised): 65 s on 16 vCPUs (Intel Xeon).", "Together these used 2.4 vCPU-hours."]}}